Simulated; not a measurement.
{"formula": "LaNbO4", "space_group": "I4_1/a", "property": "point defect", "of": {"defect": "Mg on La's site"}, "method": {"name": "r²SCAN supercell at one k-point, searched from several starting structures in PBEsol, relaxed in VASP, given its energies by single points in our DFT code, corrected for its size, and set against HSE06's band edges", "program": "VASP 6.6.1 for the supercells' structures, with our DFT code for their energies, our DFT code for the band edges and the permittivity, and pydefect 0.10.1 for the correction", "known_error": "Twenty-four acceptors' levels were 0.26 eV from measured ones on average, and mostly too deep; formation energies were 0.5 eV off for Schottky and Frenkel pairs, nearly all in halides, and a like calculation of neutral oxygen vacancies was 0.8 eV off. All those tests but the oxygen vacancies' had VASP's energies for the supercells, and not our DFT code's. The cells weren't relaxed again in our DFT code, which would usually change the energies only slightly."}, "notes": ["Charges from +3 to −1 were calculated, in a supercell of 60 atoms whose images lie 10.3 Å apart. There, at one mean-value k-point, away from Γ, VASP relaxed 14 defect structures with PBEsol, and then, with r²SCAN, the best at each charge that the defect held. A relaxation stops, often at its first step in the second functional, once it is predicted to gain under 4 meV more in the first or 8 meV in the second, and that gain is counted. One that runs out of steps may have up to 50 meV left. The size correction (after Kumagai and Oba) uses a static permittivity of 13.6 to 18.4 by axis.", "The remaining notes are on the crystal's structure and ground state.", "In a wide-gap oxide of Ti, V, Nb, Ta, Mo or W, the gap in r²SCAN is typically 0 to 15% below the measured edge of absorption, by our tests."], "structure": {"origin_choice": 2, "cell": {"a": 5.406, "c": 11.625}, "sites": [["La", "4a", 0, 0.25, 0.125], ["Nb", "4b", 0, 0.25, 0.625], ["O", "16f", 0.1609, 0.0067, 0.7109]], "relaxed_in": "r²SCAN", "starting_structure": "a calculated one from the Materials Project"}, "values": {"host_band_gap_eV": 5.78, "stable_charges": [2, 1, -1], "transition_levels": [{"charges": "+2/+1", "above_valence_band_eV": null, "below_conduction_band_eV": null}, {"charges": "+1/-1", "above_valence_band_eV": 1.14, "below_conduction_band_eV": 4.63}], "formation_energy_with_fermi_level_at_valence_band_top_eV": {"+2": null, "+1": null, "-1": 4.25}, "formation_energy_with_fermi_level_in_mid_gap_eV": 1.36, "growth_for_these_energies": {"favours_the_defect": "most", "chemical_potentials_from_elements_at_0_K_eV": {"Mg": -4.93, "La": -8.44}, "in_equilibrium_with": ["O₂ gas at 1000 K and 1 bar", "solid Mg₄Nb₂O₉ from the Materials Project", "solid MgNb₂O₆ from the Materials Project"]}, "unpaired_electrons": {"+2": null, "+1": null, "-1": 0}}, "ground_state": {"method": "r²SCAN", "program": "our DFT code", "energy_above_hull_meV_per_atom": 0, "magnetic_order": "none"}, "notes_on_the_results": {"notes": ["Aligned by the mean electrostatic potential, HSE06's valence-band top lies 0.69 eV below r²SCAN's, and its conduction-band bottom 0.45 eV above r²SCAN's, whose gap is 4.63 eV with the supercell's settings. Unless it is said below, a deep level stays put while those edges move, so its depth changes by that edge's shift.", "The formation energies and levels are from single points in our DFT code with r²SCAN, at the same k-point, on the structures that VASP relaxed: the perfect cell's and the defect's at charges of +3, +2, +1, 0 and −1, and also as the trapped hole distorts it. The elements' energies are our DFT code's too, as the chemical potentials are. The structures, the spins, the orbitals that decide which states count and the relaxation that follows a capture are VASP's. So are r²SCAN's own gap and band edges above.", "The level (+1/−1) takes more than one electron at once (negative U), and there the charge 0 lies 0.19 eV higher with its hole self-trapped (and its self-interaction taken out).", "At a charge of −1, it has 5 O at 2.09 to 2.44 Å, where La had 8 O at 2.51 Å (of which 3 O are now 2.72 to 2.93 Å away), and lies 0.4 Å off the site. At a charge of +1, it has 7 O at 2.06 to 2.69 Å, where La had 8 O at 2.51 Å (of which 1 O is now 2.86 Å away), and lies 0.5 Å off the site, and one O atom has moved 1.0 Å off its site. At a charge of +2, with one unpaired electron and 84% of the atoms' spin on two O, it has 6 O at 2.02 to 2.64 Å, where La had 8 O at 2.51 Å (of which 2 O are now 2.75 to 2.90 Å away), and lies 0.6 Å off the site, and 2 O atoms have moved 0.8 to 0.9 Å off their sites.", "The following capture's numbers are only for information, and aren't settled, since one of its two states is never stable. At a charge of 0 the defect can capture an electron from the conduction-band bottom, which frees 4.83 eV. The atoms then move, by 3.2 amu^½ Å in mass-weighted distance, and give 1.14 eV to phonons, so the emission peaks at 3.68 eV. Of that relaxation, 0.32 eV is the correction for the cell's size, mostly for the ions' polarisation beyond it. The motion and its forces are only those within the cell. By the forces that set off that motion, the phonons' mean energy is 57 meV, and so the Huang–Rhys factor is 20. That makes the band 0.60 eV wide at half its height in the cold, and 0.67 eV at 300 K. The two states' parabolas cross 3.0 eV up, which is the classical barrier to capture without light. Any error in HSE06's gap passes into these energies. This capture is at the level (0/−1), 0.95 eV above the valence-band top and 4.83 eV below the conduction-band bottom. That isn't among the levels above, since the state at a charge of 0 misses being stable by 0.19 eV where it comes nearest. In that state the hole traps itself. 67% of its orbital is on one O, with 15% in all on two more O nearby. The first O's 2 bonds to Nb, of 1.86 to 2.76 Å, lengthen by between 0.16 and 0.24 Å, and its bond to La, of 2.47 Å, lengthens by 0.18 Å. The O moves 0.40 Å relative to those neighbours.", "With the Fermi level at the valence-band top, the formation energy is 3.30 eV at a charge of 0. By these runs that charge is never stable.", "O₂ is taken as no richer than at 1000 K and 1 bar, and all else is at 0 K. With the Fermi level less than 1.53 eV below the conduction-band bottom its energy is below zero, so it would form until it had pushed the Fermi level back.", "Places off the site weren't searched at a charge of −1, and so small an ion may lie lower at one. This Mg has no valence electron left to give once the defect's charge is −1, so at +1 the further holes are on the host's atoms, some of which may have formed a new bond. Only the nearest neighbours are listed, so longer bonds may be left out. In such a compound of Nb, HSE06's gap may be too wide as well as too narrow, and the levels' depths err with it. The edges' error also passes into the formation energies of charged states, and of those with a shallow or localised carrier.", "With two or more holes, this defect may have a lower structure than the search found, since two O atoms can then bond, and not every pair was tried. So the values that this is likeliest to change aren't given, and the others are for the structures that were found."]}, "run_times": {"this_property": ["Our DFT code, r²SCAN single point, 8 runs: from 7 s (12 atoms, 75 k-points) to 63 s (60 atoms, 1 k-point, spin-polarised, charged cell) on 4 vCPUs, summing to 4.5 min.", "Our DFT code, HSE06 single point with band energies (12 atoms, 32 k-points, bands at 4 k-points): 38 s on 16 vCPUs (AMD EPYC).", "Our DFT code, r²SCAN single point with band energies, 2 runs (12 atoms, 128 k-points): 9 s (bands at 4 k-points) and 15 s (bands at 15 k-points) on 4 vCPUs.", "Our DFT code, r²SCAN DFPT Γ-point phonons, permittivity and Born charges with their ground state (12 atoms, 75 k-points, further k-points of its own for the field's response): 29 s on 16 vCPUs (AMD EPYC).", "pydefect, finite-size charge corrections, 25 runs: 2 to 4 s each on 4 vCPUs (AMD EPYC), summing to 69 s.", "Its runs, timed or not, include those on the perfect crystal, and any on an element, but not those behind its hull of competing phases."]}}